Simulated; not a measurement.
{"formula": "ZnAlON", "space_group": "Pmc2_1", "property": "surface energy and band edges", "of": {"face": "(1 1 0)", "termination": "ZnAlON, with ZnAlON at 0.88 Å beneath it as cut"}, "method": {"name": "r²SCAN on a slab, with HSE06 for the band edges that are marked so", "program": "dft", "known_error": "In our tests on ten faces, ionisation energies were on average 0.4 eV off in HSE06 and 0.8 in r²SCAN, and up to 1.1 and 1.7 too low (MgO), and seven faces' affinities 0.3 and 0.4 eV off on average, and up to 0.9 and 1.2; the surface energy is untested."}, "notes": ["The band edges are the crystal's own, and leave out the face's states in the gap.", "The cut breaks 6.2 Al–N (1.84 Å) and 6.2 Zn–O (2.11 Å) bonds per nm², for the two new faces together.", "The slab is bare and stoichiometric. A learned potential (PET-OMat) chose its cut and starting positions, from which r²SCAN relaxed it, with its middle held. A reconstruction may have been missed.", "The remaining notes are on the crystal's structure and ground state.", "The gap of an oxide of Zn, Cd, In or tetravalent Sn in r²SCAN is often half the real one."], "values": {"surface_energy_J_per_m2": 1.81, "ionisation_energy_eV": 5.9, "electron_affinity_eV": 3.42, "ionisation_energy_hse06_eV": 6.51, "electron_affinity_hse06_eV": 3.07, "gap_at_face_eV": 1.8, "filled_surface_states_above_valence_top_eV": 0.55, "empty_surface_states_below_conduction_bottom_eV": 0.14, "tensile_surface_stress_averaged_over_directions_N_per_m": -1.4, "outer_atoms_move_out_from_slab_middle_A": {"O": 0.02, "Zn": -0.13, "Al": -0.41, "N": 0.09}}, "structure": {"cell": {"a": 3.146, "b": 5.514, "c": 5.084}, "sites": [["Zn", "2a", 0, 0.1504, 0], ["Al", "2b", 0.5, 0.3352, 0.4872], ["O", "2b", 0.5, 0.3609, 0.8456], ["N", "2a", 0, 0.1899, 0.3849]], "relaxed_in": "r²SCAN", "starting_structure": "a calculated one from the Open Quantum Materials Database", "slab": {"atoms": 48, "thickness_A": 16.4, "surface_cell": {"a": 5.08, "b": 6.35, "gamma": 90.0}}}, "ground_state": {"method": "r²SCAN", "program": "dft", "energy_above_hull_meV_per_atom": 0, "magnetic_order": "none"}, "run_times": {"this_property": ["The learned potential PET-OMat, first guess at the structure, which DFT may not use (8 atoms): 7 s on 4 vCPUs (AMD EPYC).", "The learned potential PET-OMat, screening and relaxations of candidate slabs, 4 runs (at most 128 atoms): from 42 s (1 face) to 6.1 min (13 faces) on 16 vCPUs, summing to 8.6 min.", "r²SCAN relaxation in a fixed cell, 6 runs (cell with vacuum): from 11 s (24 atoms, 24 k-points, 4 steps) to 21 s (48 atoms, 12 k-points, 5 steps) on 16 vCPUs (AMD EPYC), summing to 1.7 min.", "r²SCAN single point, 13 runs: from 8 s (8 atoms, 140 k-points) to 38 s (32 atoms, 16 k-points, cell with vacuum) on 4 vCPUs (AMD EPYC), summing to 4.4 min.", "r²SCAN single point, 10 runs: from 18 s (48 atoms, 16 k-points, cell with vacuum) to 2.6 min (80 atoms, 72 k-points, cell with vacuum) on 16 vCPUs (AMD EPYC), summing to 9.1 min.", "r²SCAN single point with band energies, 3 runs (cell with vacuum): from 27 s (48 atoms, 16 k-points, bands at 22 k-points) to 29 s (32 atoms, 28 k-points, bands at 37 k-points) on 16 vCPUs (AMD EPYC), summing to 84 s.", "r²SCAN single point with band energies (8 atoms, 108 k-points, bands at 1 k-point): 6 s on 4 vCPUs (AMD EPYC).", "HSE06 single point with band energies (8 atoms, 108 k-points, bands at 4 k-points): 15 s on 16 vCPUs (AMD EPYC).", "HSE06 single point, 3 runs (cell with vacuum): from 49 s (24 atoms, 12 k-points) to 3.8 min (32 atoms, 6 k-points) on 16 vCPUs (AMD EPYC), summing to 5.4 min.", "Together these used 7.3 vCPU-hours.", "These runs were for 6 cuts of its faces together."]}}